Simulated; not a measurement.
{"material": "HfO2 with Mg on 6.25% of the cation sites and W on 6.25% of the cation sites, stress-free", "series": ["Fluorite oxides with 2 Mg on cation sites and 2 W on cation sites, in a cell of 32 formula units, stress-free: the host changes", "HfO2 with n Mg on cation sites and n W on cation sites, in a cell of 32 formula units, stress-free: the number n changes", "HfO2 with 2 X on cation sites and 2 W on cation sites, in a cell of 32 formula units, stress-free: the element X changes"], "method": "Plane-wave PAW DFT in our DFT code, with static nuclei, in a neutral periodic cell of 32 formula units, Hf28Mg2W2O64. Structures were searched with the learned potential PET-MAD, which also proposed the steps, and relaxed on r²SCAN+rVV10's forces at the k-point (¼, ¼, ¼). Values in r²SCAN, PBEsol and LDA are each relaxed again in that functional, on its own lattice, and HSE06's are single points on the r²SCAN+rVV10 structures. Energies, gaps and charges are taken on four k-points that include Γ, after a search for lower electronic states, which also tries spin in the main method, and in the others if the gap is narrow. A gap is between the last filled and the first empty level there, a defect's included. The smooth cutoff is centred at 570 eV, or 510 eV in HSE06. The cell's edges are free and its angles held. The polar phase's long axis is a, its polar and spacer layers alternate along b, and its polar axis is c. Space groups are those of the pure oxides. The starting state was tested for a plateau by relaxing its atoms further, towards 0.001 eV/Å, and then its cell if they moved, and any fall of over 0.5 meV per formula unit was kept. The reversed states and any minimum on a route weren't tested so. The cations are in one fixed quasi-random arrangement. Coordinations are Hoppe's effective ones, with their weighted bond lengths. The dopants' and vacancies' sites aren't searched again in the reversed state, so it can differ in energy. Uniform reversal is a climbing elastic band on which the rows of anions along c are held in step, as is the ions' net shift along a and b. The atoms are otherwise free. A barrier is its top over the starting state. That top wasn't tested for a second unstable direction, so a lower way may lie beside it. The polarisation is half the charge that a reversal moves along c, by Berry phases. Those phases, and the images' and the reversed state's energies, are at (¼, ¼, ¼). The steepest slope is the field along c at which the band's own path would run downhill throughout. Nothing is relaxed in a field, so it only estimates the intrinsic coercive field. Real films switch by nuclei and moving walls, at lower fields. The free path holds no atoms, and its barrier depends on the cell's size. It was searched with PET-MAD, on which its way between the saddles rests. The other methods have only the saddle that is highest in the main one.", "known_errors": ["The checks against measurements give mean differences, for r²SCAN+rVV10 unless another method is named. Our marks were set beforehand. A value's is in brackets, and changes between compositions or stresses have to be within 50% of their size, with 80% going the right way.", "The polarisation by the tetragonal route, against spontaneous ones inferred from Y-doped HfO2 films: 12% off on 3 values (mark 20%). This met our marks.", "That polarisation, against √3 times the remanent one of (111) HfO2 films with Ce, Y or Zr: 2.1 times as large on 5 values (mark 20%); the changes are 46% off; 2 of 2 go the right way. This missed our marks. A remanent value counts only the part of a film that is polar and switches.", "The steepest slope of a uniform reversal's energy against its polarisation, on the route where it's least, against the coercive fields along c of (111) HfO2 films with Ce, Y or Zr: 7.7 times as large on 5 values (mark 50%). This missed our marks. Films switch by nuclei and moving walls.", "Barriers have no measured values. Other dopants weren't checked, nor the effects of vacancies or strain.", "VASP's r²SCAN+rVV10 differs by 4% on 22 barriers (of 74 meV per formula unit on average).", "In undoped crystals, on 24 barriers (of 106 meV per formula unit on average), the differences from the RPA are 5% for r²SCAN+rVV10, 7% for r²SCAN, 5% for PBEsol, 9% for LDA and 12% for HSE06.", "The free path is searched twice, the second time harder, and the lower sound one is kept. ", "Our DFT code warns that the Berry phases' mesh is coarse, but 2×2×4 k-points changed 15 polarisations by 0.3% at most.", "Another quasi-random arrangement of the dopants changed 48 uniform barriers by 11% on average, and 37 meV per formula unit at most."], "starting_state": {"r²SCAN+rVV10": {"a_b_c_A": [5.223, 4.996, 5.032], "volume_per_cation_site_A3": 32.83, "by_element": {"Mg": {"coordination": 6.1, "bond_A": 2.136, "bader_charge_e": 1.77}, "Hf": {"coordination": 6.7, "bond_A": 2.125, "bader_charge_e": 2.73}, "W": {"coordination": 6.4, "bond_A": 1.97, "bader_charge_e": 3.14}, "O": {"coordination": 3.3, "bond_A": 2.109, "bader_charge_e": -1.35}}, "mean_anion_shifts_from_fluorite_A": {"tetragonal_along_a": 0.357, "polar_along_c": 0.276, "antipolar_along_c": 0.285}}, "gap_eV": {"r²SCAN+rVV10": 2.88, "HSE06": 3.94}}, "uniform_reversal": {"by the tetragonal structure": {"motion": "The threefold oxygens go back through their fluorite sites, and the same layers end polar.", "barrier_meV_per_formula_unit": {"r²SCAN+rVV10": 64.6, "PBEsol": 60.5, "LDA": 63.2, "HSE06": 55.6}, "polarisation_uC_per_cm2": {"r²SCAN+rVV10": 53.6, "r²SCAN": 51.0, "PBEsol": 53.8, "LDA": 56.6}, "steepest_slope_as_a_field_there_and_back_MV_per_cm": {"r²SCAN+rVV10": [16.5, 17.2], "PBEsol": [15.6, 17.2], "LDA": [17.0, 14.1]}, "reversed_state's_energy_meV_per_formula_unit": {"r²SCAN+rVV10": -3.4, "r²SCAN": -3.0, "PBEsol": -3.2, "LDA": -3.5}, "no_field": "In r²SCAN the band takes another way, or is too irregular for one.", "r²SCAN+rVV10": {"tetragonal_minimum": "a distorted one, in which only 54% of the Hf and Zr that could have eight bonds keep them", "anions'_mean_travel_against_the_cations_A": 0.556, "effective_charge_of_an_anion_over_that_travel_e": -1.98, "images": {"charge_switched_uC_per_cm2": [0.0, 8.2, 16.6, 25.2, 33.7, 43.4, 46.8, 57.2, 67.7, 78.9, 89.0, 98.7, 107.1], "energy_meV_per_formula_unit": [0.0, 13.5, 41.3, 60.0, 64.7, 55.3, 41.4, 46.1, 49.4, 42.7, 26.3, 6.3, -3.4], "largest_force_left_eV_per_A": 0.06}}, "top": {"r²SCAN+rVV10": {"a_b_c_A": [5.206, 5.046, 5.038], "volume_per_cation_site_A3": 33.09, "by_element": {"Mg": {"coordination": 4.9, "bond_A": 2.077, "bader_charge_e": 1.77}, "Hf": {"coordination": 6.3, "bond_A": 2.12, "bader_charge_e": 2.73}, "W": {"coordination": 5.0, "bond_A": 1.894, "bader_charge_e": 3.12}, "O": {"coordination": 3.1, "bond_A": 2.096, "bader_charge_e": -1.35}}, "mean_anion_shifts_from_fluorite_A": {"tetragonal_along_a": 0.315, "polar_along_c": 0.095, "antipolar_along_c": 0.056}}, "gap_eV": {"r²SCAN+rVV10": 3.06, "HSE06": 4.12}}}, "with the layers changing roles": {"motion": "The spacer layers turn polar as the polar ones turn into spacers. Halfway is the Pbcn structure, or the tetragonal one where the antipolar shift vanishes.", "barrier_meV_per_formula_unit": {"r²SCAN+rVV10": 66.2, "PBEsol": 65.3, "HSE06": 28.9}, "HSE06_along_the_band": {"about": "The r²SCAN+rVV10 top is image 9, where the start is 0. HSE06 was run on each inner image whose r²SCAN+rVV10 energy over the start is positive and exceeds 80% of HSE06's at that top, and its highest counts as its top. Its own path wasn't relaxed.", "energy_by_image_meV_per_formula_unit": {"2": 18.5, "3": 26.3, "4": 21.8, "5": -6.0, "6": -27.9, "7": -9.1, "9": 27.5, "10": 28.9}}, "polarisation_uC_per_cm2": {"r²SCAN+rVV10": 53.5, "r²SCAN": 51.0, "PBEsol": 53.7, "LDA": 56.5}, "steepest_slope_as_a_field_there_and_back_MV_per_cm": {"r²SCAN+rVV10": [15.2, 12.4], "r²SCAN": [20.1], "PBEsol": [15.5, 13.5], "LDA": [17.7, 16.6]}, "reversed_state's_energy_meV_per_formula_unit": {"r²SCAN+rVV10": 4.0, "r²SCAN": 4.3, "PBEsol": 3.6, "LDA": 3.8}, "antipolar_shift_near_halfway_A": {"r²SCAN+rVV10": 0.4, "r²SCAN": 0.4, "PBEsol": 0.4, "LDA": 0.36}, "r²SCAN+rVV10": {"anions'_mean_travel_against_the_cations_A": 0.555, "effective_charge_of_an_anion_over_that_travel_e": -1.97, "images": {"charge_switched_uC_per_cm2": [0.0, 20.1, 29.1, 36.3, 47.2, 53.4, 56.8, 62.6, 68.9, 83.1, 96.6], "energy_meV_per_formula_unit": [0.0, 12.0, 38.1, 56.8, 62.1, 50.2, 38.2, 48.5, 61.5, 66.3, 51.0, 17.4, 4.0], "largest_force_left_eV_per_A": 0.07}}, "top": {"r²SCAN+rVV10": {"a_b_c_A": [5.471, 4.982, 5.092], "volume_per_cation_site_A3": 34.7, "by_element": {"Mg": {"coordination": 5.8, "bond_A": 2.117, "bader_charge_e": 1.77}, "Hf": {"coordination": 5.8, "bond_A": 2.083, "bader_charge_e": 2.73}, "W": {"coordination": 5.5, "bond_A": 1.908, "bader_charge_e": 3.17}, "O": {"coordination": 2.8, "bond_A": 2.067, "bader_charge_e": -1.35}}, "mean_anion_shifts_from_fluorite_A": {"tetragonal_along_a": 0.472, "polar_along_c": -0.092, "antipolar_along_c": 0.303}}, "gap_eV": {"r²SCAN+rVV10": 3.21, "HSE06": 4.27}}}, "across the cation planes": {"motion": "The threefold oxygens go on through a plane of cations, by the Pbcm structure. That moves charge the opposite way to the other two routes.", "barrier_meV_per_formula_unit": {"r²SCAN+rVV10": 149.7, "r²SCAN": 161.9, "PBEsol": 151.7, "LDA": 149.1, "HSE06": 177.4}, "polarisation_uC_per_cm2": {"r²SCAN+rVV10": 69.3, "r²SCAN": 71.1, "PBEsol": 69.2, "LDA": 68.6}, "steepest_slope_as_a_field_there_and_back_MV_per_cm": {"r²SCAN+rVV10": [17.3, 16.5], "r²SCAN": [18.2, 17.2], "PBEsol": [17.8, 17.0], "LDA": [18.0, 17.3]}, "reversed_state's_energy_meV_per_formula_unit": {"r²SCAN+rVV10": 2.1, "r²SCAN": 2.6, "PBEsol": 2.0, "LDA": 1.6}, "r²SCAN+rVV10": {"anions'_mean_travel_against_the_cations_A": 0.705, "effective_charge_of_an_anion_over_that_travel_e": -2.01, "images": {"charge_switched_uC_per_cm2": [0.0, 8.3, 19.4, 33.5, 50.3, 69.2, 87.0, 103.9, 118.3, 129.9, 138.6], "energy_meV_per_formula_unit": [0.0, 10.3, 44.0, 92.2, 133.1, 149.8, 134.0, 94.4, 47.9, 12.9, 2.1], "largest_force_left_eV_per_A": 0.05}}, "top": {"r²SCAN+rVV10": {"a_b_c_A": [5.234, 4.948, 4.958], "volume_per_cation_site_A3": 32.1, "by_element": {"Mg": {"coordination": 5.6, "bond_A": 2.109, "bader_charge_e": 1.77}, "Hf": {"coordination": 6.3, "bond_A": 2.117, "bader_charge_e": 2.72}, "W": {"coordination": 5.7, "bond_A": 1.923, "bader_charge_e": 3.12}, "O": {"coordination": 3.0, "bond_A": 2.086, "bader_charge_e": -1.34}}, "mean_anion_shifts_from_fluorite_A": {"tetragonal_along_a": 0.364, "polar_along_c": 0.618, "antipolar_along_c": 0.617}}, "gap_eV": {"r²SCAN+rVV10": 2.82, "HSE06": 3.84}}}}, "easiest_uniform_route": {"r²SCAN+rVV10": "by the tetragonal structure or with the layers changing roles (within 2 meV)", "PBEsol": "by the tetragonal structure", "LDA": "by the tetragonal structure", "HSE06": "with the layers changing roles"}, "lowest_free_path_found": {"search": "PET-MAD relaxed 14 paths, towards 3 reversed states. The one that was kept, by its r²SCAN+rVV10 top, began as the route by the tetragonal structure, taken as a moving front. It has 2 high summits in PET-MAD, of which r²SCAN+rVV10 refined 1.", "barrier_meV_per_formula_unit": {"r²SCAN+rVV10": 51.2, "PBEsol": 46.8, "LDA": 48.2}, "r²SCAN+rVV10": {"barrier_eV_per_cell": 1.64, "barrier_over_the_lowest_uniform_one": 0.79, "rows_of_oxygen_at_the_top": {"under a fifth of the way": 0, "on their way": 8, "over four fifths of the way": 0}}, "top": {"r²SCAN+rVV10": {"a_b_c_A": [5.198, 5.057, 5.032], "volume_per_cation_site_A3": 33.07, "by_element": {"Mg": {"coordination": 5.2, "bond_A": 2.079, "bader_charge_e": 1.77}, "Hf": {"coordination": 6.5, "bond_A": 2.126, "bader_charge_e": 2.73}, "W": {"coordination": 5.0, "bond_A": 1.89, "bader_charge_e": 3.12}, "O": {"coordination": 3.1, "bond_A": 2.101, "bader_charge_e": -1.35}}, "mean_anion_shifts_from_fluorite_A": {"tetragonal_along_a": 0.308, "polar_along_c": 0.035, "antipolar_along_c": 0.007}}, "gap_eV": {"r²SCAN+rVV10": 3.17, "HSE06": 4.23}}}, "changes": {"from": "HfO2, stress-free", "the barrier to uniform reversal by the tetragonal structure, in meV per formula unit": {"r²SCAN+rVV10": -21.0, "PBEsol": -19.3, "LDA": -15.7, "HSE06": -24.6, "methods_agree_on_the_sign": "yes among these, but there is no value in r²SCAN"}, "the barrier to uniform reversal with the layers changing roles, in meV per formula unit": {"HSE06": -23.1, "methods_agree_on_the_sign": "yes"}, "the barrier to uniform reversal across the cation planes, in meV per formula unit": {"r²SCAN+rVV10": -18.0, "r²SCAN": -20.1, "PBEsol": -18.8, "LDA": -17.1, "HSE06": -22.7, "methods_agree_on_the_sign": "yes"}, "the barrier on the lowest free path found, in meV per formula unit": {"methods_agree_on_the_sign": "yes", "note": "The two paths lead to different reversed states, by different routes, which the methods can rank differently."}, "the polarisation that reverses by the tetragonal structure, in μC/cm²": {"r²SCAN+rVV10": -0.3, "r²SCAN": -1.2, "PBEsol": -0.6, "LDA": -0.3, "methods_agree_on_the_sign": "too close to tell"}, "the polarisation that reverses across the cation planes, in μC/cm²": {"r²SCAN+rVV10": 1.1, "r²SCAN": 1.8, "PBEsol": 1.5, "LDA": 1.2, "methods_agree_on_the_sign": "yes"}}, "r²SCAN+rVV10_structure_at_the_top_by_the_tetragonal_structure": {"cell_A": [[10.412, 0.0, 0.0], [0.0, 10.091, 0.0], [0.0, 0.0, 10.077]], "fractional_positions": {"Mg": "0.0062 0.0081 0.0143; 0.4995 0.4897 0.5179", "Hf": "0.0135 0.0093 0.5062; 0.9865 0.2458 0.2472; 0.0021 0.2439 0.7626; 0.9905 0.5001 0.0082; 0.0073 0.5014 0.5126; 0.9931 0.7586 0.2611; 0.9901 0.7612 0.7789; 0.2371 0.0148 0.2480; 0.2412 0.9943 0.7582; 0.2572 0.2351 0.9968; 0.2607 0.2506 0.5123; 0.2410 0.4965 0.7683; 0.2577 0.7529 0.0115; 0.2452 0.7520 0.5071; 0.5006 0.0033 0.0179; 0.4961 0.9952 0.5074; 0.5028 0.2479 0.2752; 0.5018 0.2548 0.7512; 0.4986 0.5038 0.0158; 0.5178 0.7349 0.2801; 0.7383 0.0061 0.2596; 0.7464 0.0056 0.7700; 0.7468 0.2462 0.0053; 0.7628 0.2443 0.5137; 0.7473 0.4944 0.2680; 0.7557 0.4951 0.7578; 0.7560 0.7570 0.0192; 0.7667 0.7413 0.5150", "W": "0.2401 0.5138 0.2599; 0.5029 0.7446 0.7556", "O": "0.1417 0.1549 0.1404; 0.1044 0.1484 0.3872; 0.1522 0.1204 0.6338; 0.1098 0.1241 0.8849; 0.0823 0.4124 0.1649; 0.1752 0.4021 0.3914; 0.1026 0.3679 0.6332; 0.1455 0.3734 0.8961; 0.1599 0.6433 0.1548; 0.1010 0.6383 0.3900; 0.1606 0.6178 0.6352; 0.0945 0.6248 0.8934; 0.0913 0.8945 0.1560; 0.1627 0.8974 0.4011; 0.0923 0.8749 0.6447; 0.1576 0.8665 0.8878; 0.3918 0.1446 0.1362; 0.3526 0.1021 0.3912; 0.4003 0.1218 0.6362; 0.3540 0.0957 0.8907; 0.3239 0.3955 0.1554; 0.4141 0.3460 0.4167; 0.3461 0.3657 0.6624; 0.4078 0.3514 0.9109; 0.4001 0.6329 0.1533; 0.3402 0.6011 0.3912; 0.4150 0.6210 0.6617; 0.3396 0.5983 0.9108; 0.3404 0.8997 0.1208; 0.4074 0.8443 0.4035; 0.3460 0.8592 0.6486; 0.4173 0.8442 0.8896; 0.6391 0.1275 0.1327; 0.6008 0.1113 0.3835; 0.6500 0.1240 0.6334; 0.5990 0.1420 0.8875; 0.5806 0.3842 0.1526; 0.6661 0.3521 0.3801; 0.6094 0.3850 0.6472; 0.6533 0.4041 0.9063; 0.6524 0.6261 0.1438; 0.6112 0.6124 0.4056; 0.6575 0.6551 0.6700; 0.5813 0.6557 0.8997; 0.5860 0.8825 0.1623; 0.6570 0.8737 0.4119; 0.5787 0.8864 0.6717; 0.6588 0.9038 0.9199; 0.8836 0.1210 0.1265; 0.8569 0.1163 0.3808; 0.9037 0.1217 0.6303; 0.8488 0.1404 0.8703; 0.8411 0.3722 0.1361; 0.9141 0.3674 0.3923; 0.8560 0.3721 0.6368; 0.8986 0.3778 0.8822; 0.9049 0.6288 0.1337; 0.8566 0.6141 0.3878; 0.9066 0.6209 0.6406; 0.8410 0.6276 0.8891; 0.8325 0.8561 0.1768; 0.9145 0.8577 0.4207; 0.8347 0.8627 0.6669; 0.9029 0.8740 0.9158"}}, "notes_on_the_results": {"doubts": ["In r²SCAN the band by the tetragonal structure settled on another way than in r²SCAN+rVV10, so its top (61.4 meV per formula unit) isn't counted as this route's barrier."]}, "run_times": ["tighter r²SCAN+rVV10 relaxations of the phases in our DFT code, 15 runs (96 atoms): 61 to 151 s each on 8 vCPUs (AMD EPYC 9755, Intel Xeon 6975P-C).", "one route's r²SCAN+rVV10 relaxations and elastic bands in our DFT code, with starts and steps from PET-MAD, 4 runs (96 atoms): 793 to 1,698 s each on 8 vCPUs (AMD EPYC 9755).", "a search for paths with PET-MAD, and its r²SCAN+rVV10 saddles in our DFT code, 2 runs (96 atoms): 1,224 to 1,938 s each on 16 vCPUs (AMD EPYC 9755, Intel Xeon Platinum 8488C).", "r²SCAN+rVV10 single points in our DFT code, with a search for lower electronic states and Bader charges (96 atoms): 2,118 s on 8 vCPUs (AMD EPYC 9755).", "the phases, bands and saddle relaxed again in r²SCAN, in our DFT code, with steps from PET-MAD (96 atoms): 7,384 s on 8 vCPUs (AMD EPYC 9755).", "tighter r²SCAN relaxations of the phases in our DFT code (96 atoms): 345 s on 8 vCPUs (AMD EPYC 9755).", "r²SCAN single points in our DFT code, with a search for lower electronic states (96 atoms): 1,005 s on 8 vCPUs (AMD EPYC 9755).", "the phases, bands and saddle relaxed again in PBEsol, in our DFT code, with steps from PET-MAD (96 atoms): 1,528 s on 8 vCPUs (AMD EPYC 9755).", "tighter PBEsol relaxations of the phases in our DFT code (96 atoms): 284 s on 8 vCPUs (AMD EPYC 9755).", "PBEsol single points in our DFT code, with a search for lower electronic states (96 atoms): 258 s on 8 vCPUs (AMD EPYC 9755).", "the phases, bands and saddle relaxed again in LDA, in our DFT code, with steps from PET-MAD (96 atoms): 2,259 s on 8 vCPUs (AMD EPYC 9755).", "tighter LDA relaxations of the phases in our DFT code (96 atoms): 237 s on 8 vCPUs (AMD EPYC 9755).", "LDA single points in our DFT code, with a search for lower electronic states (96 atoms): 220 s on 8 vCPUs (AMD EPYC 9755).", "HSE06 single points in our DFT code, with a search for lower electronic states, 2 runs (96 atoms): 80 to 81 s each on one H100.", "r²SCAN+rVV10 single points in our DFT code, with a search for lower electronic states and Berry phases (96 atoms): 2,932 s on 8 vCPUs (AMD EPYC 9755).", "r²SCAN single points in our DFT code, with a search for lower electronic states and Berry phases (96 atoms): 3,864 s on 8 vCPUs (AMD EPYC 9755).", "PBEsol single points in our DFT code, with a search for lower electronic states and Berry phases (96 atoms): 867 s on 8 vCPUs (AMD EPYC 9755).", "LDA single points in our DFT code, with a search for lower electronic states and Berry phases (96 atoms): 768 s on 8 vCPUs (AMD EPYC 9755).", "r²SCAN+rVV10 single points in our DFT code, with a search for lower electronic states, 2 runs (96 atoms): 356 to 364 s each on 8 vCPUs (AMD EPYC 9755)."]}